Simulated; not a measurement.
{"formula": "AlSb", "crystal": "AlSb", "space_group": "F-43m", "property": "how much a point defect lowers the lattice thermal conductivity", "of": {"defect": "Si on Sb's site", "site": "4c (0.25, 0.25, 0.25)", "charge": -1, "unpaired_electrons": 0, "guest's_distance_from_that_site_in_r²SCAN_Å": 0.0, "masses_amu": {"Si": 28.1, "Sb": 121.8}, "1e20_per_cm3_as_percent_of_the_atoms": 0.3}, "series": ["Defects on Sb's site in AlSb, at a charge of −1, as scatterers of heat", "Si on Sb's site in AlSb, at each charge, as a scatterer of heat", "Si on Sb's site in different crystals, at a charge of −1, as a scatterer of heat"], "method": {"programs": "VASP 6.6.1 for the forces, phono3py 4.13 for three-phonon scattering and the Boltzmann equation, FourPhonon 1.3 for four-phonon scattering, and our own scripts for the sum over the three lowest branches, isotope scattering (by Tamura's formula), relaxations, force constants and T-matrix", "steps": ["The defect's spin and starting structure were taken from a separate search of ours in VASP, among several structures. By that search's energies in r²SCAN+rVV10, set against HSE06's band edges, this is its stable charge for Fermi levels from 0.05 to 1.76 eV above the valence-band top, in a gap of 1.76 eV.", "It was relaxed in r²SCAN in supercells of 64 and 216 sites, and from r²SCAN's structure in HSE06 and in PBEsol in 64, each at that method's own lattice constants, in a uniform background charge. Since one k-point can distort a defect in the small supercell, r²SCAN relaxed it there with 4 symmetric ones, and the force that one alone then leaves was taken out of the other two methods' relaxations. Its distances and stretching constants are given for the large supercell in r²SCAN, and for the small one in the other two.", "In each of those, force constants were calculated for the guest and its first neighbours, and for any far-moved or spin-bearing atoms and their neighbours, by moves of ±0.02 Å, with symmetry used for equivalent atoms. In r²SCAN's small supercell that was done for the nearest 17 atoms, out to about the second neighbours, and every method takes the outer ones' part from there. HSE06 and PBEsol take the change from the small supercell to the large one from r²SCAN. Further out, to about 12 Å, the change in the force constants comes from the defect's strain and the pure crystal's third-order constants.", "Each phonon's rate of scattering is the T-matrix's, which holds to all orders for one defect in an endless crystal (after Mingo and others, 2010). It's averaged over the defect's orientations, multiplied by the concentration, and added to the phonon's other rates. A rate that is given for a frequency is a weighted mean over the phonons within about 12% of it, each scaled to it as the fourth power (or within about 20% and as the square, for the pure crystal's). So near a sharp resonance it can be far from the rate at that very frequency. Mass and bonds interfere, so their separate parts don't add up to the whole. A resonance here is a frequency at which one scattering channel's phase shift rises through an odd multiple of π/2, where that channel scatters as strongly as it can. It may be sharp or very broad, and is counted only if the shift goes on by at least 0.1π before it falls back. The shifts are found with the crystal's spectrum smoothed over about 0.2% of its highest frequency, so a resonance that needs a sharper feature of that spectrum, such as a flat band's edge, isn't counted. In 200 tests on coarser grids of frequencies and wavevectors, 96% gave the same result within 3%. In the others the lowest resonance moved by up to 60%, or was found on only one grid.", "The pure crystal was relaxed in each method, at 0 K and with no thermal expansion. HSE06's was relaxed in r²SCAN with the hybrid's change in the forces and stress added, as found in a supercell of 64 atoms.", "Its harmonic force constants come from moving each atom by ±0.02 Å, in r²SCAN in a supercell of 216 atoms. HSE06's and PBEsol's are those, plus the method's own difference from r²SCAN in 64 atoms. Each supercell has one k-point, away from Γ, and a cutoff of 420 eV. The dipoles' long-range part has VASP's Born charges in PBEsol, and the electronic permittivity in r²SCAN from our DFT code. It's multiplied by 1.05 in HSE06 and 0.91 in PBEsol, as fitted to their distant force constants.", "Its third- and fourth-order constants were fitted to the forces in small, randomly shaken supercells, in r²SCAN and in PBEsol. HSE06 has no fit of its own. It takes r²SCAN's, with the third order multiplied by 1.04, the ratio of the two methods' cubic forces in one shaken supercell.", "The conductivity is the lattice's alone, with three-phonon, four-phonon and natural isotope scattering, and is a mean over directions unless one is named. Relaxation times were summed over a mesh of 29,791 wavevectors, except in the three lowest branches, which our own script summed over 6,000 distinct ones that crowd towards Γ. There the three- and four-phonon rates are interpolated, with the three-phonon ones near Γ calculated on meshes two and four times as fine. For longer waves than were calculated, both are taken to fall as the square of the frequency. What the full solution of the Boltzmann equation adds to the relaxation times' result was taken from a mesh of 9,261 wavevectors, and the tunnelling between branches was added."], "known_error": "This method missed our pass mark against measurements at 300 K. For 11 impurities that give few free carriers, r²SCAN's added thermal resistivity is typically off by a factor of 1.6, either way, where the mark was 1.5. The worst three are off by 2.5 to 3, and the conductivity itself typically by 22%. Of 21 pairs of their samples that differ clearly, 15 are in the right order. A twelfth impurity gave no result. It's much worse for dopants that give free carriers. For five in Si, 3C-SiC and GaN, the measured added resistivity is typically four times r²SCAN's, and can be far more, probably because the carriers' own scattering is left out. So these values aren't those of a crystal with that many free carriers. The change in the force constants is cut off beyond the nearest atoms, in every method alike. Against r²SCAN's own forces for a frozen sound wave, on ten dopants, that put the bonds' part of the scattering off by about 10% in the middle of the acoustic band, and by a typical factor of 1.5 (2.7 at worst) at the lowest frequencies tested, either way. Against published calculations of 12 defects, r²SCAN's added resistivity is within 40% for nine. For three shallow dopants it's about two to four times smaller than theirs, which we haven't explained."}, "results": {"r²SCAN": {"mean_conductivity_at_300_K_without_free_carriers_W_per_m_K": {"pure": 62.6, "1e17 per cm³": 62.4, "1e18 per cm³": 61.1, "1e19 per cm³": 52.7, "1e20 per cm³": 32.1, "1e21 per cm³": 12.6}, "defects_per_cm3_that_lower_it_by": {"a tenth": 5.3e+18, "half": 1.1e+20}, "with_1e20_defects_per_cm3": {"fall_at_300_K_percent": 49, "added_thermal_resistivity_at_300_K_m_K_per_kW": 15, "conductivity_at_300_K_with_part_of_the_scattering_W_per_m_K": {"the change of mass alone": 33.5, "the change of the bonds alone": 55.1}, "other_conductivities_W_per_m_K": {"at 200 K": {"pure": 104, "with_defects": 45.0}, "at 400 K": {"pure": 42.9, "with_defects": 25.0}, "at 600 K": {"pure": 25.1, "with_defects": 17.2}, "with boundaries that limit free paths to 20 nm, at 300 K": {"pure": 6.33, "with_defects": 4.84}, "with boundaries that limit free paths to 100 nm, at 300 K": {"pure": 17.9, "with_defects": 10.5}, "with boundaries that limit free paths to 1000 nm, at 300 K": {"pure": 42.6, "with_defects": 20.6}}, "below_which_half_of_the_heat_is_carried_by_relaxation_times_at_300_K": {"frequency_THz": {"pure": 1.9}, "free_path_nm": {"pure": 350}}, "mean_scattering_rates_of_phonons_at_300_K_per_ns": {"0.5 THz": {"by_the_defects": 0.04, "by_their_mass_alone": 0.038, "by_their_bonds_alone": 0.0013, "in_the_pure_crystal": 1.5}, "1 THz": {"by_the_defects": 0.7, "by_their_mass_alone": 0.62, "by_their_bonds_alone": 0.036, "in_the_pure_crystal": 2.8}, "1.5 THz": {"by_the_defects": 4.6, "by_their_mass_alone": 3.9, "by_their_bonds_alone": 0.56, "in_the_pure_crystal": 8.6}, "2 THz": {"by_the_defects": 18, "by_their_mass_alone": 15, "by_their_bonds_alone": 3.0, "in_the_pure_crystal": 19}, "3 THz": {"by_the_defects": 77, "by_their_mass_alone": 76, "by_their_bonds_alone": 3.3, "in_the_pure_crystal": 14}}}, "lowest_resonance": {"frequency_THz": 3.1}, "the_guest's_neighbours": [{"to": "4 Al", "distance_Å": 2.45, "stretching_constant_eV_per_Å2": 6.1}], "Sb's_neighbours_in_the_pure_crystal": [{"to": "4 Al", "distance_Å": 2.68, "stretching_constant_eV_per_Å2": 5.0}], "principal_stiffnesses_against_moving_that_atom_alone_eV_per_Å2": {"Si": [10.5, 10.5, 10.5], "Sb in the pure crystal": [9.1, 9.1, 9.1]}}, "PBEsol": {"mean_conductivity_at_300_K_without_free_carriers_W_per_m_K": {"pure": 40.7, "1e17 per cm³": 40.6, "1e18 per cm³": 40.3, "1e19 per cm³": 37.6, "1e20 per cm³": 26.6, "1e21 per cm³": 11.2}, "defects_per_cm3_that_lower_it_by": {"a tenth": 1.4e+19, "half": 2.4e+20}, "with_1e20_defects_per_cm3": {"fall_at_300_K_percent": 35, "added_thermal_resistivity_at_300_K_m_K_per_kW": 13, "conductivity_at_300_K_with_part_of_the_scattering_W_per_m_K": {"the change of mass alone": 27.6, "the change of the bonds alone": 38.2}, "other_conductivities_W_per_m_K": {"at 200 K": {"pure": 68.7, "with_defects": 38.6}, "at 400 K": {"pure": 28.0, "with_defects": 20.1}, "at 600 K": {"pure": 16.6, "with_defects": 13.2}, "with boundaries that limit free paths to 20 nm, at 300 K": {"pure": 5.02, "with_defects": 4.04}, "with boundaries that limit free paths to 100 nm, at 300 K": {"pure": 12.2, "with_defects": 8.33}, "with boundaries that limit free paths to 1000 nm, at 300 K": {"pure": 25.9, "with_defects": 16.3}}, "below_which_half_of_the_heat_is_carried_by_relaxation_times_at_300_K": {"frequency_THz": {"pure": 1.3}, "free_path_nm": {"pure": 400}}, "mean_scattering_rates_of_phonons_at_300_K_per_ns": {"0.5 THz": {"by_the_defects": 0.05, "by_their_mass_alone": 0.046, "by_their_bonds_alone": 0.0021, "in_the_pure_crystal": 1.7}, "1 THz": {"by_the_defects": 0.92, "by_their_mass_alone": 0.79, "by_their_bonds_alone": 0.056, "in_the_pure_crystal": 3.1}, "1.5 THz": {"by_the_defects": 7.5, "by_their_mass_alone": 6.8, "by_their_bonds_alone": 1.1, "in_the_pure_crystal": 17}, "2 THz": {"by_the_defects": 32, "by_their_mass_alone": 29, "by_their_bonds_alone": 4.6, "in_the_pure_crystal": 35}, "3 THz": {"by_their_bonds_alone": 1.9, "in_the_pure_crystal": 35}}}, "lowest_resonance": {"frequency_THz": 2.8}, "the_guest's_neighbours": [{"to": "4 Al", "distance_Å": 2.46, "stretching_constant_eV_per_Å2": 6.0}], "Sb's_neighbours_in_the_pure_crystal": [{"to": "4 Al", "distance_Å": 2.67, "stretching_constant_eV_per_Å2": 5.0}], "principal_stiffnesses_against_moving_that_atom_alone_eV_per_Å2": {"Si": [10.0, 10.0, 10.0], "Sb in the pure crystal": [8.7, 8.7, 8.7]}}}, "structure": {"host": {"cell_in_Å": {"r²SCAN": {"a": 6.184}, "PBEsol": {"a": 6.169}}, "sites_in_r²SCAN": [["Al", "4a", 0.0, 0.0, 0.0], ["Sb", "4c", 0.25, 0.25, 0.25]], "starting_structure": "a measured one from the Crystallography Open Database"}, "the_guest's_place_in_r²SCAN_as_fractions_of_the_cell": [0.25, 0.25, 0.25], "nearby_atoms_in_r²SCAN_in_Å_from_the_guest_with_x_along_a_and_y_in_the_plane_of_a_and_b": [["Si", 0.0, 0.0, 0.0], ["Al", -1.42, -1.41, -1.42], ["Al", -1.42, 1.42, 1.42], ["Al", 1.42, 1.42, -1.42], ["Al", 1.42, -1.41, 1.42], ["Sb", 3.06, 3.06, -0.02], ["Sb", -3.06, -3.05, -0.02], ["Sb", 3.06, -0.02, 3.06], ["Sb", 0.02, -3.06, 3.06], ["Sb", 3.06, -3.06, 0.02], ["Sb", -0.02, -3.05, -3.06], ["Sb", 3.06, 0.01, -3.06], ["Sb", -3.06, 3.06, 0.01], ["Sb", -3.05, 0.01, 3.05], ["Sb", -0.02, 3.06, 3.06], ["Sb", -3.06, -0.01, -3.06], ["Sb", 0.02, 3.06, -3.06]]}, "notes": {"on all the methods": ["These values are for this defect alone, spread at random, with no clusters or precipitates. The higher concentrations may be far more than the crystal can dissolve.", "A charged defect comes with free carriers or with other defects that balance its charge, and their own scattering is left out, as is any heat that carriers conduct. For a shallow dopant, the free carriers can scatter more than the dopant does.", "The charge's pull on the ions is included only within the supercell. In 16 tests in r²SCAN, carrying it on to 11 Å by Coulomb's law typically raised the added resistivity by about 10% (from −4 to +21%), so it's probably a little low here, unless other charges screen that pull. The rates at the lowest frequencies typically rose by half, and at most nearly threefold, while some others fell. In 56 more tests it moved the lowest resonance by over 10% in about a tenth, and at most by a factor of two.", "Spin–orbit coupling is left out.", "In r²SCAN, the added resistivity at 1e20 per cm³ changes by 0.77% without the finest mesh of wavevectors, by relaxation times, and by 1.5% if the second neighbours' own force constants come from the strain alone.", "The pure crystal's own force constants and scattering rates were calculated once beforehand, in 218 core-hours, which the runs below leave out.", "VASP prints its BRMIX warning once in a charged cell's first, rough run, since that starts from neutral atoms' density. That one is harmless."], "on PBEsol": ["Left free, it lost some of the symmetry of r²SCAN's structure in the small supercell, but gained only 2 meV by that. The single k-point lacks that symmetry too and is the likely cause, so it was relaxed again with the symmetry held, and that is the structure used."]}, "run_times": ["r²SCAN relaxation in VASP, 8 runs (64 to 216 atoms): 541 to 1,875 s each on 32 vCPUs (AMD EPYC, Intel Xeon).", "r²SCAN relaxation in VASP (64 atoms): 73 s on 16 vCPUs (Intel Xeon).", "r²SCAN force constants in VASP (64 atoms): 770 s on 16 vCPUs (AMD EPYC).", "the change in the force constants, and the supercell's stability, 4 runs: 1 to 2 s each on 4 vCPUs (AMD EPYC).", "r²SCAN force constants in VASP, 2 runs (216 atoms): 1,174 to 1,206 s each on 32 vCPUs (AMD EPYC, Intel Xeon).", "the T-matrix, and the Boltzmann equation in phono3py, 3 runs: 266 to 402 s each on 16 vCPUs (AMD EPYC, Intel Xeon).", "the scattering's phase shifts, for any resonances, 3 runs: 77 to 79 s each on 16 vCPUs (AMD EPYC, Intel Xeon).", "HSE06 relaxation in VASP (64 atoms): 679 s on 16 vCPUs (AMD EPYC).", "HSE06 force constants in VASP (64 atoms): 920 s on 16 vCPUs (Intel Xeon).", "PBEsol relaxation in VASP, 2 runs (64 atoms): 79 to 209 s each on 16 vCPUs (AMD EPYC, Intel Xeon).", "PBEsol force constants in VASP (64 atoms): 138 s on 16 vCPUs (Intel Xeon)."]}